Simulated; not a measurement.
{"defect": "interstitial F", "place": "2.5 Å into the amorphous InGaZnO₄ from interface 1, amorphous InGaZnO₄ under amorphous Al₂O₃", "stack": "amorphous Al₂O₃ on amorphous InGaZnO₄", "series": ["interstitial F in a stack of amorphous Al₂O₃ on amorphous InGaZnO₄, by its depth at interface 1, amorphous InGaZnO₄ under amorphous Al₂O₃"], "model": "The clean cell has 270 atoms and is 11.0 × 11.0 Å in the plane. It repeats 14 Å of amorphous InGaZnO₄ and 11 Å of amorphous Al₂O₃, with no vacuum. The periodic stack has 14 Å of amorphous InGaZnO₄ and 11 Å of amorphous Al₂O₃, with two abrupt interfaces and no hydrogen. Both glasses were melted and quenched together, with walls to keep their cations from mixing, on the learned potential NEP89, and then annealed on the learned potential PET-MAD, while a restraint kept the layers from polarising along the normal. This one was chosen from 8 that r²SCAN relaxed, by their energies, gaps, built-in fields and odd coordinations. r²SCAN aged it by keeping whichever of 630 local disturbances lowered it, and relaxed its atoms and its period at a fixed area. The disorder of so small a cell leaves a built-in field of about 0.4 V/nm in the amorphous InGaZnO₄, in r²SCAN. It is one model of many possible local structures.", "method": "Plane-wave PAW DFT in our DFT code, with waves that fade out about a cutoff of 510 eV and end at 561, the one k-point (¼, ¼, ¼) and 0.01 eV of Gaussian smearing. The meta-GGA r²SCAN and the screened hybrid HSE06 each relaxed all the atoms, at a fixed lattice. The learned potential PET-MAD, which knows no charge, relaxed 78 starts near this site and proposed 28 forms. Rough neutral single points, and then the relaxed states' orbitals, suggested which charges could be stable with the Fermi level between about 0.0 and 2.9 eV on HSE06's scale below. No charge past ±4 was tried, nor past ±2 in a cell that differs from the clean one only by an O atom or an added H. r²SCAN relaxed the likeliest forms, and some that were built by rule, with the charge +1, 0 or −1. In each charge that it held, it also relaxed any new form among the lowest two that another learned potential found from those forms and 32 or more distortions. That search had two rounds, whose starts and forms are counted together, repeats included. The second had more and other distortions, and handed up to twice as many forms to r²SCAN. HSE06 relaxed the lowest of them and further starts, with the charge +1, 0 or −1. Each charge's lowest state was then solved again, in every functional, with a free spin and a search for lower electronic states. A charge counts only if it stays at the defect. Its periodic images are removed by this study's own solution of Komsa and Pasquarello's model, with a Gaussian charge and a fitted dipole between layers of calculated permittivity, lined up at the far atoms. As a check, HSE06 relaxed each state again in a cell of twice the area, without that search. A layer's band edges are calculated apart, in the same functional on a k-mesh, and lined up by the potential at its inner atoms. They are the bulk material's, and lack a thin layer's confinement, though a monolayer's are those of the lone sheet. A crystal's have r²SCAN's shift from spin–orbit coupling, which nothing else has, and a glass's lie in the tails of its bands. No energy has vibrations or temperature.", "known_errors": "Against 10 measured levels of dangling bonds at Si and SiC under SiO₂, HSE06 was 0.58 eV off on average (28% of the gap). That failed our check, as it did no better between like cases than predicting no change. On Si its +1/0 levels were on average 0.31 eV too low (28%), and its 0/−1 levels 0.13 eV too high (12%). On SiC those of a C adatom over a second-layer C, which may not be the measured centre, were 2.01 eV too high (62%). Against 46 measured levels of main-group defects in bulk crystals, placed in the middle of such stacks' channels, HSE06 gave a value for 43, and was 0.13 eV off on average (7% of the gap). That missed our marks, but beat predicting no change between like cases. Against 24 measured levels of transition metals placed likewise, HSE06 was 0.18 eV off on average (13% of the gap). That passed our check. Against 9 measured levels in insulators, which are less surely assigned, HSE06 gave a value for 7, and was 0.54 eV off on average (8% of the insulator's calculated gap), mostly too low. That missed our marks, but beat predicting no change between like cases. Against 36 measured valence offsets at insulators, HSE06 was 0.73 eV off on average (36% of their size), mostly too low. That missed our marks, but beat predicting no change between like cases. HSE06's isotropic hyperfine couplings were a median of 22% from 9 measured ones. That missed our marks, but beat predicting no change between like cases. This stack's HSE06 barrier for holes from amorphous InGaZnO₄ into amorphous Al₂O₃, as a mean over its interfaces, is 1.21 eV (127%) under one laboratory's measurement, and has the opposite sign, so which side's band edge is the higher is probably wrong here. A 4×4 k-mesh moved r²SCAN's formation energies of seven defects by up to 0.03 eV (about 1%) in a stack on Si that is 12 Å wide, and a Si vacancy's by 0.18 eV (about 5%) in one of 11 Å. The search for forms had one round unless the method says two, and it can miss a lower one, above all in a glass. After one round, a harder search put some charge over 0.1 eV lower in r²SCAN in 18 of 70 random defects, by 0.55 eV on average (19% of those formation energies) and up to 1.3. After two, a third round did so in 8 of 50 others, by 0.47 eV on average (23% of those formation energies) and up to 1.0. A state with fewer than two unpaired electrons had our DFT code's light search for lower electronic states, and its standard one lowered none of 180 such states. In 139 defects, VASP's r²SCAN levels on the same structures differed by 0.02 eV on average (0.8% of the first layer's HSE06 gap).", "notes": ["In HSE06's charge +1 the stack's own anions have bonded to each other (O129–O140), which takes two holes. A level that makes such a bond may be the stack's own, and the search reaches it beside only some defects.", "In a cell of twice the area, charge −1 relaxed to other bonds, which is part of its change there.", "In a cell of twice the area, charge 0 didn't stay at the defect or gave no result, so it may be bound only by the small cell.", "In HSE06 the far atoms' potential fits the model of charge −1 poorly, so its correction is less sure.", "In charge +1 it lies 4.2 Å into the amorphous InGaZnO₄ from interface 1, amorphous InGaZnO₄ under amorphous Al₂O₃.", "In HSE06 the valence band of amorphous Al₂O₃ reaches into the gap of amorphous InGaZnO₄, to 0.41 eV, so a level or a Fermi level under that lies in that band."], "conventions": "Edges, levels and orbitals count from each functional's own valence edge of amorphous InGaZnO₄, where that layer comes nearest to the defect. A formation energy has the Fermi level there, and exchanges atoms with F₂ molecules. Atoms keep their numbers in the clean stack. The near atoms' places count from the defect's centre, with z across the layers. Each is at its periodic image nearest that, so a bond may cross the cell's edge. An IAO charge is an atom's charge in our DFT code's intrinsic atomic orbitals. A distortion includes any shift of whole layers against each other, which so small a cell can exaggerate.", "band_edges_eV": {"HSE06": {"amorphous InGaZnO₄": {"valence": 0.0, "conduction": 2.62}, "amorphous Al₂O₃": {"valence": 0.41, "conduction": 5.85}}, "HISS": {"amorphous InGaZnO₄": {"valence": 0.0, "conduction": 3.55}, "amorphous Al₂O₃": {"valence": 0.35, "conduction": 6.85}}, "TASK": {"amorphous InGaZnO₄": {"valence": 0.0, "conduction": 2.47}, "amorphous Al₂O₃": {"valence": 0.32, "conduction": 6.43}}, "r²SCAN": {"amorphous InGaZnO₄": {"valence": 0.0, "conduction": 1.51}, "amorphous Al₂O₃": {"valence": 0.38, "conduction": 4.76}}}, "lowest held charges as the Fermi level rises through the gap of amorphous InGaZnO₄": {"HSE06": ["+1", "−1"], "HISS": ["+1", "−1"], "TASK": ["+1", "−1"], "r²SCAN": ["+1", "−1"]}, "charge_transition_levels": [{"charges": "+1/0", "eV": {"HSE06": 1.97, "HISS": 2.42, "TASK": 1.0, "r²SCAN": 0.95}, "against amorphous InGaZnO₄": {"in the gap": ["HSE06", "HISS", "TASK", "r²SCAN"]}, "in_HSE06": {"both_charges_can_be_the_lowest": false, "note": "The two charges differ in their bonds, so the distortion and any relaxation energy include that rebonding, which may have a barrier.", "from the edges of amorphous InGaZnO₄, eV": {"over_valence": 1.97, "under_conduction": 0.65}, "from the edges of amorphous Al₂O₃, eV": {"over_valence": 1.56, "under_conduction": 3.88}}}, {"charges": "+1/−1", "eV": {"HSE06": 1.3, "HISS": 1.8, "TASK": 0.11, "r²SCAN": 0.35}, "against amorphous InGaZnO₄": {"in the gap": ["HSE06", "HISS", "TASK", "r²SCAN"]}, "in_HSE06": {"both_charges_can_be_the_lowest": true, "mass_weighted_distortion_angstrom_root_u": 24.1, "note": "The two charges differ in their bonds, so the distortion and any relaxation energy include that rebonding, which may have a barrier.", "from the edges of amorphous InGaZnO₄, eV": {"over_valence": 1.3, "under_conduction": 1.32}, "from the edges of amorphous Al₂O₃, eV": {"over_valence": 0.89, "under_conduction": 4.55}, "eV in a cell of twice the area": 1.32}}, {"charges": "0/−1", "eV": {"HSE06": 0.63, "HISS": 1.18, "TASK": -0.78, "r²SCAN": -0.26}, "against amorphous InGaZnO₄": {"in the gap": ["HSE06", "HISS"], "under the valence edge": ["TASK", "r²SCAN"]}, "in_HSE06": {"both_charges_can_be_the_lowest": false, "note": "The two charges differ in their bonds, so the distortion and any relaxation energy include that rebonding, which may have a barrier.", "from the edges of amorphous InGaZnO₄, eV": {"over_valence": 0.63, "under_conduction": 1.99}, "from the edges of amorphous Al₂O₃, eV": {"over_valence": 0.22, "under_conduction": 5.22}}}], "U = E(q+1) + E(q−1) − 2E(q), in eV, by q": {"0": {"HSE06": -1.34, "HISS": -1.24, "TASK": -1.78, "r²SCAN": -1.21}}, "charge_states": [{"charge": "+1", "formation_energy_eV": {"HSE06": -3.06, "HISS": -3.7, "r²SCAN": -2.38}, "in_HSE06": {"net_spin_moment_mu_B": 0, "atoms": [{"atom": "F271", "bonds_angstrom": {"Ga10": 1.87, "Zn53": 2.196}, "bond_angles_degrees": [89.6], "iao_charge": -0.58}, {"atom": "Ga10", "bonds_angstrom": {"O132": 1.867, "F271": 1.87, "O81": 1.942, "O104": 2.002, "O74": 2.06}, "iao_charge": 1.02, "iao_charge_in_the_clean_stack": 0.95}, {"atom": "O129", "bonds_angstrom": {"O140": 1.444, "Ga13": 1.976, "Zn53": 2.119}, "bond_angles_degrees": [109.6, 114.8, 130.0], "iao_charge": -0.54, "iao_charge_in_the_clean_stack": -1.01}, {"atom": "O263", "bonds_angstrom": {"Zn60": 1.891, "In24": 2.117, "In29": 2.175}, "bond_angles_degrees": [110.5, 112.6, 116.9], "iao_charge": -0.96, "iao_charge_in_the_clean_stack": -0.92}, {"atom": "In22", "bonds_angstrom": {"O231": 2.058, "O203": 2.071, "O64": 2.175, "O131": 2.182, "O77": 2.207}, "iao_charge": 1.24, "iao_charge_in_the_clean_stack": 1.23}, {"atom": "O65", "bonds_angstrom": {"Ga19": 1.81, "Zn46": 1.994, "In35": 2.256}, "bond_angles_degrees": [98.0, 122.6, 139.4], "iao_charge": -0.97, "iao_charge_in_the_clean_stack": -0.95}, {"atom": "In25", "bonds_angstrom": {"O225": 2.11, "O106": 2.121, "O122": 2.196, "O229": 2.201}, "bond_angles_degrees": [77.8, 87.8, 92.0, 112.9, 122.1, 123.6], "iao_charge": 1.32, "iao_charge_in_the_clean_stack": 1.31}, {"atom": "O117", "bonds_angstrom": {"Ga8": 1.869, "In39": 2.203, "In31": 2.346}, "bond_angles_degrees": [86.0, 109.9, 124.5], "iao_charge": -0.82, "iao_charge_in_the_clean_stack": -0.82}], "new_bonds_angstrom": {"Ga10–O74": 2.06, "Ga10–F271": 1.87, "In37–O218": 2.47, "In39–O117": 2.2, "Zn53–F271": 2.2, "Zn57–O247": 2.21, "Zn60–O126": 2.06, "O129–O140": 1.44, "Al146–O213": 2.23}, "broken_bonds_angstrom": {"Ga10–O129": 3.61, "Ga10–O263": 2.3, "In22–O65": 3.02, "In25–O117": 2.53, "In37–O100": 2.77, "In39–O72": 3.18, "Zn57–O140": 2.89, "Zn60–O68": 2.81, "Zn60–O129": 2.46, "Zn60–O140": 2.91}, "largest_move_of_a_host_atom_angstrom": {"within 5 Å": 1.25, "beyond": 0.57}, "included_correction_for_periodic_images_eV": 0.03, "near_atoms_angstrom": {"O83": [0.77, 0.62, 2.0], "O102": [-2.11, -0.8, -0.39], "Ga12": [1.52, -1.05, 1.5], "Ga8": [0.01, 2.1, 1.15], "O119": [-0.25, -1.86, 1.71], "Zn53": [0.84, 1.41, -1.96], "O253": [1.09, 2.35, -0.29], "O117": [-1.78, 1.82, 0.7], "O81": [1.18, -0.46, -2.32], "Ga7": [-2.0, -1.2, 1.43], "O74": [2.73, -0.87, -0.01], "In39": [-2.47, 1.05, -1.25], "O218": [-0.98, 1.87, -2.46], "Ga2": [-1.84, -2.21, -1.6], "O90": [-0.38, -3.24, -1.28], "Ga10": [3.09, -0.38, -1.98], "O225": [-2.28, -0.16, 2.93], "F271": [3.02, 1.47, -1.73], "Zn41": [1.39, -2.94, -2.22], "In25": [-2.48, 1.93, 3.13], "O129": [1.77, 2.68, -3.37], "In31": [-2.77, 3.85, 0.07], "O132": [3.44, -2.09, -2.64], "O104": [5.05, -0.08, -1.75], "O106": [-3.96, 3.03, 2.08], "O263": [3.49, 0.12, -4.19], "O140": [0.86, 3.43, -4.21], "O229": [-1.35, 2.74, 4.84], "In24": [3.16, -1.9, -4.71], "Ga13": [3.51, 3.62, -3.28], "Zn60": [2.68, 1.43, -5.29], "O122": [-3.96, 1.18, 4.57], "O203": [-2.89, 0.0, -5.91], "In29": [-5.41, 0.58, -3.88], "O64": [-5.22, 1.72, -5.64], "In22": [-4.23, 0.74, -7.31], "In35": [3.54, -0.27, -8.27], "O231": [5.32, -0.73, -7.34], "O77": [-3.0, 0.3, -9.09], "O131": [-4.74, 2.78, -7.9], "O65": [4.78, 1.12, -9.55], "Ga19": [4.92, 2.89, -9.2], "Zn46": [-5.0, 1.05, -11.12]}}, "change of HSE06's formation energy in a cell of twice the area, eV": 0.05, "higher_forms_without_the_electronic_search": {"r²SCAN": [{"eV_higher": 0.25, "net_spin_moment_mu_B": 0, "new_bonds_angstrom": {"Ga8–F271": 2.13, "Zn53–F271": 2.07, "O117–O130": 1.5}, "broken_bonds_angstrom": {"In31–O117": 2.59, "In40–O130": 3.41}}, {"eV_higher": 0.33, "net_spin_moment_mu_B": 0, "new_bonds_angstrom": {"Ga8–O130": 2.27, "Ga8–F271": 1.89, "Ga10–O74": 2.14, "Ga18–O129": 1.91, "Ga18–F271": 2.0, "In25–O204": 2.36, "In37–O218": 2.44, "In39–O117": 2.18, "Zn53–O68": 2.17, "Zn53–O140": 2.09, "Zn60–O64": 2.1, "Zn60–O126": 1.99, "O246–O253": 1.48}, "broken_bonds_angstrom": {"Ga10–O129": 2.47, "Ga18–O246": 2.7, "In25–O117": 2.62, "In39–O72": 3.07, "Zn41–O81": 2.75, "Zn53–O253": 4.77, "Zn60–O68": 3.43, "Zn60–O129": 3.42, "Zn60–O140": 3.6}}, {"eV_higher": 2.45, "net_spin_moment_mu_B": 0, "new_bonds_angstrom": {"O74–F271": 1.47}, "broken_bonds_angstrom": {"Zn44–O74": 3.1}}]}}, {"charge": "0", "formation_energy_eV": {"HSE06": -1.08, "HISS": -1.28, "r²SCAN": -1.43}, "in_HSE06": {"net_spin_moment_mu_B": 1, "atoms": [{"atom": "F271", "bonds_angstrom": {"Zn53": 2.038, "Ga12": 2.04}, "bond_angles_degrees": [121.2], "iao_charge": -0.61}, {"atom": "O130", "bonds_angstrom": {"Al149": 1.871, "In31": 2.045}, "bond_angles_degrees": [119.1], "iao_charge": -0.59, "iao_charge_in_the_clean_stack": -0.87}, {"atom": "O117", "bonds_angstrom": {"Ga8": 1.874, "In25": 2.174, "In31": 2.274}, "bond_angles_degrees": [106.3, 107.3, 123.4], "iao_charge": -0.69, "iao_charge_in_the_clean_stack": -0.82}, {"atom": "Ga12", "bonds_angstrom": {"O83": 1.835, "O74": 1.843, "O119": 1.903, "F271": 2.04, "O259": 2.049}, "iao_charge": 1.14, "iao_charge_in_the_clean_stack": 1.11}, {"atom": "O268", "bonds_angstrom": {"Ga3": 1.789, "Al180": 1.823, "Zn47": 2.098}, "bond_angles_degrees": [94.5, 103.8, 136.2], "iao_charge": -0.94, "iao_charge_in_the_clean_stack": -0.85}, {"atom": "In40", "bonds_angstrom": {"O90": 2.114, "O246": 2.117, "O105": 2.126, "O78": 2.147, "O103": 2.255}, "iao_charge": 1.29, "iao_charge_in_the_clean_stack": 1.29}], "new_bonds_angstrom": {"Ga12–F271": 2.04, "Zn47–O268": 2.1, "Zn53–F271": 2.04}, "broken_bonds_angstrom": {"Ga12–O268": 2.81, "In40–O130": 2.74}, "largest_move_of_a_host_atom_angstrom": {"within 5 Å": 0.43, "beyond": 0.19}, "hirshfeld_spins": {"O130": 0.59, "O117": 0.34}, "hyperfine_couplings_MHz": [{"atom": "O130", "isotope": "O-17", "isotropic": -45.2, "principal_values": [-251.4, 57.3, 58.4]}, {"atom": "O117", "isotope": "O-17", "isotropic": -42.4, "principal_values": [-161.4, 16.6, 17.7]}, {"atom": "O105", "isotope": "O-17", "isotropic": -17.1, "principal_values": [-28.1, -11.7, -11.5]}, {"atom": "Al149", "isotope": "Al-27", "isotropic": -14.9, "principal_values": [-16.0, -15.6, -13.1]}], "included_correction_for_periodic_images_eV": 0.0, "near_atoms_angstrom": {"F271": [0.0, 0.0, 0.0], "Zn53": [0.79, 1.22, -1.43], "Ga12": [1.17, -0.82, 1.46], "Ga8": [0.18, 2.13, 1.36], "O83": [0.64, 0.69, 2.37], "O119": [-0.35, -1.94, 1.68], "O102": [-2.44, -0.84, -0.47], "O253": [1.41, 2.3, 0.03], "O74": [2.56, -0.87, 0.25], "Ga7": [-2.1, -1.23, 1.3], "O81": [1.2, -0.38, -2.48], "O117": [-1.68, 2.1, 1.12], "O218": [-0.84, 1.93, -2.16], "In39": [-2.44, 0.76, -1.77], "Ga2": [-1.87, -2.24, -1.6], "O90": [-0.32, -3.14, -1.31], "Zn41": [1.45, -2.46, -2.16], "O259": [2.15, -1.05, 3.24], "Ga3": [3.43, -2.62, 0.27], "O130": [-0.96, 4.22, 0.68], "In25": [-2.55, 1.97, 3.11], "O103": [2.4, -3.69, -0.99], "O268": [2.67, -3.17, 1.79], "In31": [-2.82, 3.71, -0.01], "In40": [0.56, -4.64, -0.11], "O105": [-0.42, -4.62, 1.78], "O78": [0.73, 4.81, -1.58], "Al180": [2.76, -2.72, 3.56], "Al149": [-0.77, 4.78, 2.45], "O246": [2.0, 5.14, 0.83], "Zn47": [3.52, -5.08, 1.72]}}, "higher_forms_without_the_electronic_search": {"r²SCAN": [{"eV_higher": 0.15, "net_spin_moment_mu_B": 1, "new_bonds_angstrom": {"Ga10–O74": 2.09, "Ga10–F271": 1.87, "In37–O218": 2.32, "In39–O117": 2.2, "Zn43–O85": 2.2, "Zn44–O104": 2.2, "Al146–O213": 2.22}, "broken_bonds_angstrom": {"Ga10–O129": 3.44, "In22–O65": 3.11, "In37–O100": 2.98, "In38–O138": 2.74, "In39–O72": 3.24, "Zn43–O104": 2.81, "Zn60–O140": 2.44}}]}}, {"charge": "−1", "formation_energy_eV": {"HSE06": -0.45, "HISS": -0.1, "r²SCAN": -1.69}, "in_HSE06": {"net_spin_moment_mu_B": 0, "atoms": [{"atom": "F271", "bonds_angstrom": {"Ga12": 1.919, "Zn53": 2.077}, "bond_angles_degrees": [118.5], "iao_charge": -0.58}, {"atom": "Ga12", "bonds_angstrom": {"O83": 1.862, "O74": 1.918, "F271": 1.919, "O119": 1.936, "O268": 1.992}, "iao_charge": 1.15, "iao_charge_in_the_clean_stack": 1.11}, {"atom": "O259", "bonds_angstrom": {"Al168": 1.763, "Al147": 1.78, "Al180": 1.839}, "bond_angles_degrees": [95.5, 107.4, 139.9], "iao_charge": -0.92, "iao_charge_in_the_clean_stack": -0.88}, {"atom": "In22", "bonds_angstrom": {"O231": 2.065, "O203": 2.076, "O131": 2.142, "O64": 2.171, "O77": 2.204}, "iao_charge": 1.25, "iao_charge_in_the_clean_stack": 1.23}, {"atom": "O65", "bonds_angstrom": {"Ga19": 1.816, "Zn46": 1.979, "In35": 2.231}, "bond_angles_degrees": [99.5, 122.5, 137.5], "iao_charge": -0.99, "iao_charge_in_the_clean_stack": -0.95}, {"atom": "In37", "bonds_angstrom": {"O203": 2.064, "O261": 2.108, "O242": 2.121, "O68": 2.192, "O218": 2.411}, "iao_charge": 1.2, "iao_charge_in_the_clean_stack": 1.18}, {"atom": "O100", "bonds_angstrom": {"Ga15": 1.813, "Zn57": 1.999, "Zn45": 2.04}, "bond_angles_degrees": [101.0, 103.2, 138.1], "iao_charge": -1.07, "iao_charge_in_the_clean_stack": -1.0}, {"atom": "In39", "bonds_angstrom": {"O102": 2.049, "O218": 2.094, "O70": 2.105, "O261": 2.222, "O117": 2.241}, "iao_charge": 1.24, "iao_charge_in_the_clean_stack": 1.25}], "new_bonds_angstrom": {"Ga10–O74": 2.28, "Ga12–F271": 1.92, "In21–O72": 2.37, "In37–O218": 2.41, "In39–O117": 2.24, "Zn53–F271": 2.08, "Al147–O259": 1.78}, "broken_bonds_angstrom": {"Ga12–O259": 3.05, "In22–O65": 3.12, "In37–O100": 2.97, "In39–O72": 3.25, "Al147–O233": 2.77, "Al150–O236": 2.5, "Al168–O250": 2.62}, "largest_move_of_a_host_atom_angstrom": {"within 5 Å": 0.73, "beyond": 0.76}, "included_correction_for_periodic_images_eV": -0.06, "near_atoms_angstrom": {"F271": [-0.03, -0.17, -0.29], "Ga12": [1.16, -0.93, 1.01], "Zn53": [0.76, 1.14, -1.7], "O83": [0.83, 0.56, 2.08], "Ga8": [0.04, 2.05, 1.19], "O119": [-0.42, -1.88, 1.63], "O253": [1.22, 2.25, -0.16], "O117": [-1.78, 1.84, 0.8], "O102": [-2.52, -0.86, -0.45], "O74": [2.62, -0.77, -0.22], "Ga7": [-2.16, -1.23, 1.34], "O81": [1.19, -0.57, -2.62], "In39": [-2.48, 1.05, -1.18], "O218": [-0.94, 1.77, -2.4], "Ga2": [-1.91, -2.18, -1.65], "O90": [-0.43, -3.2, -1.29], "Zn41": [1.36, -2.65, -2.18], "O268": [2.31, -2.39, 1.72], "Al168": [1.04, 0.29, 3.8], "O259": [2.39, -0.84, 3.79], "O70": [-3.9, 2.6, -1.0], "O261": [-3.46, 1.19, -3.17], "O68": [0.15, 0.47, -5.01], "In37": [-1.87, 1.17, -4.55], "Al180": [2.72, -2.62, 3.5], "O242": [-2.08, 3.28, -4.57], "Al147": [3.12, -0.8, 5.41], "O203": [-2.88, -0.04, -5.87], "Zn57": [-0.72, 3.55, -6.08], "O64": [-5.13, 1.73, -5.62], "O100": [-1.73, 2.32, -7.29], "In22": [-4.17, 0.74, -7.3], "Ga15": [-1.38, 1.11, -8.59], "In35": [3.61, -0.27, -8.37], "O231": [5.37, -0.72, -7.4], "Zn45": [-2.99, 3.63, -8.21], "O77": [-2.94, 0.3, -9.07], "O131": [-4.67, 2.74, -7.9], "O65": [4.79, 1.16, -9.62], "Ga19": [5.01, 2.9, -9.17], "Zn46": [-4.98, 1.06, -11.17]}}, "change of HSE06's formation energy in a cell of twice the area, eV": 0.08, "higher_forms_without_the_electronic_search": {"HSE06": [{"eV_higher": 0.07, "net_spin_moment_mu_B": 0, "new_bonds_angstrom": {"Ga12–F271": 1.91, "Zn53–F271": 2.08, "Al147–O259": 1.78}, "broken_bonds_angstrom": {"Ga12–O259": 3.06, "Al147–O233": 2.75, "Al150–O236": 2.54, "Al168–O250": 2.59}}], "r²SCAN": [{"eV_higher": 0.05, "net_spin_moment_mu_B": 0, "new_bonds_angstrom": {"Ga10–O74": 2.26, "Ga12–F271": 1.91, "Zn53–F271": 2.08, "Al147–O259": 1.77}, "broken_bonds_angstrom": {"Ga12–O259": 3.07, "Al147–O233": 2.84, "Al150–O236": 2.68, "Al168–O250": 2.66}}, {"eV_higher": 0.1, "net_spin_moment_mu_B": 0, "new_bonds_angstrom": {"Ga7–O117": 1.94, "Ga7–F271": 2.13, "Ga10–O74": 2.17, "Ga12–F271": 2.01, "Zn53–F271": 2.12, "O84–Al182": 2.07, "Al147–O259": 1.78}, "broken_bonds_angstrom": {"Ga7–O84": 3.4, "Ga12–O259": 2.93, "In31–O117": 2.62, "Al147–O233": 2.81, "Al150–O236": 2.7, "Al168–O250": 2.63}}, {"eV_higher": 0.41, "net_spin_moment_mu_B": 0, "new_bonds_angstrom": {"Ga10–F271": 1.99, "Ga18–O129": 2.14, "Zn41–O74": 2.03, "Zn44–F271": 2.0, "Zn53–O74": 1.98, "Zn60–O81": 2.06, "Al146–O213": 2.22, "Al147–O259": 1.77}, "broken_bonds_angstrom": {"Ga3–O74": 3.62, "Ga12–O259": 3.11, "Zn41–O81": 2.94, "Zn44–O74": 4.5, "Zn53–O129": 2.82, "Zn60–O68": 2.65, "Al147–O233": 2.94, "Al150–O236": 2.66, "Al168–O250": 2.79}}, {"eV_higher": 0.54, "net_spin_moment_mu_B": 0, "new_bonds_angstrom": {"In37–O218": 2.39, "In39–O117": 2.27, "In39–F271": 2.38, "Zn53–F271": 2.02}, "broken_bonds_angstrom": {"In22–O65": 3.09, "In37–O100": 2.91, "In39–O72": 3.21}}, {"eV_higher": 1.03, "net_spin_moment_mu_B": 0, "new_bonds_angstrom": {"Ga10–O74": 2.13, "Ga10–F271": 1.85, "Ga18–O129": 2.16, "In37–O218": 2.32, "In39–O117": 2.23, "Zn43–O85": 2.12, "Zn44–O104": 2.17}, "broken_bonds_angstrom": {"Ga10–O129": 3.49, "In22–O65": 3.16, "In37–O100": 2.99, "In38–O138": 2.81, "In39–O72": 3.26, "Zn41–O81": 2.5, "Zn43–O104": 2.92}}, {"eV_higher": 1.16, "net_spin_moment_mu_B": 0, "new_bonds_angstrom": {"Ga10–F271": 1.81, "In33–O242": 2.36, "Zn43–F271": 2.19, "O82–Al176": 2.13}, "broken_bonds_angstrom": {"Ga10–O129": 3.23, "In30–O242": 3.17, "O82–Al149": 2.59}}, {"eV_higher": 1.23, "net_spin_moment_mu_B": 0, "new_bonds_angstrom": {"Ga10–F271": 1.88, "Zn41–O74": 1.95, "Zn44–F271": 1.95, "Al147–O259": 1.77}, "broken_bonds_angstrom": {"Ga12–O259": 2.94, "Zn41–O81": 2.51, "Zn44–O74": 3.56, "Al147–O233": 2.85, "Al150–O236": 2.65, "Al168–O250": 2.75}}, {"eV_higher": 1.74, "net_spin_moment_mu_B": 0, "new_bonds_angstrom": {"Ga8–F271": 2.01, "Ga12–O253": 1.88, "Ga18–F271": 1.84, "In39–O117": 2.32, "In39–O253": 2.33, "Zn47–O268": 2.1}, "broken_bonds_angstrom": {"Ga12–O259": 3.12, "Ga12–O268": 3.21, "Ga18–O253": 4.17, "In39–O72": 3.23, "In39–O261": 2.54}}]}}], "agreement_of_the_functionals": {"formation_energies_of_one_sign": "3 of 3"}, "run_times": ["r²SCAN relaxation in our DFT code (270 atoms): 71 s on 16 vCPUs (AMD EPYC).", "search of the defect's forms with the learned potential PET-MAD, 2 runs (271 atoms): 419 to 466 s each on 16 vCPUs (AMD EPYC, Intel Xeon).", "r²SCAN single point with a search for lower states in our DFT code (270 atoms): 135 s on 16 vCPUs (AMD EPYC).", "r²SCAN rough single points on the proposed forms in our DFT code, 8 runs (271 atoms): 85 to 229 s each on 16 vCPUs (AMD EPYC 9755, Intel Xeon 6975P-C).", "r²SCAN relaxation in our DFT code, 31 runs (270 to 271 atoms): 12 to 57 s each on one H100.", "relaxations with a learned potential, and not DFT, 6 runs (271 atoms): 10 to 23 s each on one shared H100.", "r²SCAN single point with a search for lower states in our DFT code, 4 runs (271 atoms): 13 to 17 s each on one H100.", "HSE06 relaxation in our DFT code (270 atoms): 19 s on one H200.", "HSE06 single point with a search for lower states in our DFT code (270 atoms): 35 s on one H200.", "HSE06 relaxation in our DFT code, 9 runs (271 to 541 atoms): 22 to 100 s each on one H100.", "HSE06 single point with a search for lower states in our DFT code, 3 runs (271 atoms): 38 to 46 s each on one H100.", "HISS single point with a search for lower states in our DFT code, 4 runs (270 to 271 atoms): 58 to 73 s each on one H100.", "TASK single point with a search for lower states in our DFT code, 3 runs (271 atoms): 12 to 17 s each on one H100.", "TASK single point with a search for lower states in our DFT code (270 atoms): 129 s on 16 vCPUs (AMD EPYC).", "HSE06 relaxation in our DFT code (540 atoms): 555 s on 60 vCPUs (Intel Xeon)."]}